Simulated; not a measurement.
{"formula": "Au8Zn3In2", "space_group": "Cmmm", "property": "band gap", "method": {"name": "HSE06, without phonons or spin–orbit coupling", "program": "dft", "known_error": "In our tests HSE06 closed several narrow gaps, of up to 0.3 eV, and an optical one of 0.75 eV. A zero can also be false where the real crystal has a lower symmetry."}, "values": {"band_gap_eV": 0.0, "band_gap_with_spin_orbit_eV": null}, "structure": {"cell": {"a": 7.913, "b": 15.456, "c": 4.077}, "sites": [["Au", "4i", 0, 0.1214, 0], ["Au", "4i", 0, 0.3806, 0], ["Au", "8q", 0.2434, 0.1133, 0.5], ["Zn", "2c", 0.5, 0, 0.5], ["Zn", "4g", 0.2351, 0, 0], ["In", "4j", 0, 0.2516, 0.5]], "relaxed_in": "r²SCAN", "starting_structure": "a calculated one from the Alexandria database"}, "ground_state": {"method": "r²SCAN", "program": "dft", "energy_above_hull_meV_per_atom": 60, "band_gap_eV": 0.0, "band_gap_with_spin_orbit_eV": 0.0, "magnetic_order": "none"}, "notes_on_the_results": {"notes": ["HSE06 with spin–orbit coupling wasn't run, since so plain a metal would have no gap with it either."]}, "run_times": {"this_property": ["HSE06 single point with band energies (13 atoms, 64 k-points, bands at 10 k-points): 81 s on 16 vCPUs (Intel Xeon)."]}}